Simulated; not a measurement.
{"formula": "Li5V7O12", "space_group": "P1", "property": "magnetic ground state among collinear orders", "method": {"name": "r²SCAN+U (U = 1 eV on V)", "program": "dft", "known_error": "On oxides and halides with a U in our tests, it told rightly whether a magnet has a net moment or is an antiferromagnet in 158 of 184, missed measured ordered moments by 0.3 μB on average, and gave an order to 10 of 11 that really have none. Its competing phases and elements may have used any of our builds. Put on one zero, their energies agreed within 0.13 meV per atom in nine of ten, but about one magnetic run in fifty ended in another state."}, "notes": ["The moments are spins alone, and a site's is that within a sphere whose radius is about 0.4 of its atom's shortest bond.", "A label such as V3 counts that element's sites, in the structure's order.", "In our tests on oxides, the gap in r²SCAN with a U missed measured ones by 0.5 eV on average, and was about as often too wide as too narrow.", "With a U, an order of the d orbitals can distort a crystal far more than it really does."], "caution": "Some of these results are doubtful; see the notes after them.", "values": {"magnetic_order": "antiferromagnetic", "kind_of_order_is_decided_in_this_method": true, "net_moment_μB_per_formula_unit": 0.0, "site_moments_μB": {"V3": [1.5, -1.5], "V6": [1.47, -1.47], "V2": [1.8, -1.8], "V4": [1.92, -1.92], "V7": [1.78, -1.78], "V5": [1.51, -1.51], "V1": [1.61, -1.61]}, "list_of_orders": [{"order": "spins opposed in none of the V1–V3 pairs at 2.91 Å, none of the V2–V7 pairs at 2.93 Å, none of the V2–V4 pairs at 2.93 Å, none of the V3–V5 pairs at 2.94 Å, half of the V3–V6 pairs at 2.96 Å, all at 2.99 Å, none of the V5–V7 pairs at 4.11 Å, all of the V3–V5 pairs at 4.11 Å and none of the V1–V7 pairs at 4.12 Å", "energy_meV_per_magnetic_atom": -86}, {"order": "spins opposed in all of the V1–V3 pairs at 2.91 Å, none of the V2–V7 pairs at 2.93 Å, none of the V2–V4 pairs at 2.93 Å, all of the V3–V5 pairs at 2.94 Å, half of the V3–V6 pairs at 2.96 Å, none at 2.99 Å, none of the V5–V7 pairs at 4.11 Å, none of the V3–V5 pairs at 4.11 Å and none of the V1–V7 pairs at 4.12 Å", "energy_meV_per_magnetic_atom": -85}, {"order": "spins opposed in none of the V1–V3 pairs at 2.91 Å, none of the V2–V7 pairs at 2.93 Å, none of the V2–V4 pairs at 2.93 Å, all of the V3–V5 pairs at 2.94 Å, half of the V3–V6 pairs at 2.96 Å, all at 2.99 Å, none of the V5–V7 pairs at 4.11 Å, none of the V3–V5 pairs at 4.11 Å and none of the V1–V7 pairs at 4.12 Å", "energy_meV_per_magnetic_atom": -80}, {"order": "the ground state's order (spins opposed in all of the V1–V3 pairs at 2.91 Å, all of the V2–V7 pairs at 2.93 Å, all of the V2–V4 pairs at 2.93 Å, all of the V3–V5 pairs at 2.94 Å, half of the V3–V6 pairs at 2.96 Å, all at 2.99 Å, all of the V5–V7 pairs at 4.11 Å, all of the V3–V5 pairs at 4.11 Å and all of the V1–V7 pairs at 4.12 Å)", "energy_meV_per_magnetic_atom": -75}, {"order": "parallel spins", "energy_meV_per_magnetic_atom": 0}]}, "structure": {"cell": {"a": 5.052, "b": 5.077, "c": 9.792, "alpha": 85.57, "beta": 79.57, "gamma": 60.18}, "sites": [["Li", "1a", 0, 0, 0], ["Li", "1a", 0.0837, 0.322, 0.7556], ["Li", "1a", 0.33, 0.328, 0.0002], ["Li", "1a", 0.5075, 0.9766, 0.5125], ["Li", "1a", 0.8447, 0.3101, 0.5145], ["V", "1a", 0.174, 0.6373, 0.5082], ["V", "1a", 0.2465, 0.0016, 0.2545], ["V", "1a", 0.4226, 0.6534, 0.7566], ["V", "1a", 0.5881, 0.308, 0.261], ["V", "1a", 0.675, 0.6548, 0.0033], ["V", "1a", 0.7447, 0.9953, 0.7563], ["V", "1a", 0.927, 0.6409, 0.2572], ["O", "1a", 0.0217, 0.6753, 0.8784], ["O", "1a", 0.1288, 0.9594, 0.6375], ["O", "1a", 0.2014, 0.3194, 0.3878], ["O", "1a", 0.3144, 0.6503, 0.1331], ["O", "1a", 0.3902, 0.977, 0.8759], ["O", "1a", 0.4696, 0.321, 0.6397], ["O", "1a", 0.5262, 0.6612, 0.3798], ["O", "1a", 0.6443, 0.9688, 0.1307], ["O", "1a", 0.6963, 0.345, 0.8799], ["O", "1a", 0.801, 0.6569, 0.6328], ["O", "1a", 0.8869, 0.9699, 0.382], ["O", "1a", 0.958, 0.3224, 0.1287]], "relaxed_in": "r²SCAN+U (U = 1 eV on V)", "starting_structure": "a calculated one from the Materials Project"}, "ground_state": {"method": "r²SCAN+U", "program": "dft", "energy_above_hull_meV_per_atom": 5}, "notes_on_the_results": {"notes": ["By their coarse meshes of k-points, the list's energies can be several meV off.", "The crystal's relaxation began in space group C2 with 24 atoms in the primitive cell, and didn't keep that symmetry.", "Spins are parallel out to 2.82 Å, and opposed in all of the V2–V4 pairs at 2.85 Å and in all at 2.88 Å. The pairs that O bridges at over 140° are V–O–V at 4.06 to 4.18 Å (173 to 178°), all opposed.", "This is the lowest state found from 55 collinear starts. The list's distances and energies, per V, are from rougher runs with fewer k-points, on the structure relaxed from parallel spins. With the two compared states relaxed and with the full k-points, this state lies 116 meV per V below parallel spins. The order that is lowest in the list ends 11.2 meV per V above this one. The list leaves out further states, from −79 up.", "The electrons with a U may settle in several states, and this is the lowest that a search found in this cell. The orbitals with a U have less symmetry than the starting structure, and the atoms were free to follow."]}}